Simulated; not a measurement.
{"title": "Co-reactant's ligand exchange, on amorphous InGaZnO₄ with 6.9 OH per nm²: first ZnMe₂ binds at O–H and loses Me as CH₄; and in this step H₂O replaces the grafted group's Me with OH, releasing CH₄", "sort": "co-reactant's ligand exchange", "process": "Steps of this sort occur in a co-reactant's half-cycle of atomic layer deposition. These molecules and this surface are one of many combinations that were calculated for comparison, and need not be a working process.", "equation": "O–ZnMe* + H₂O → O–Zn(OH)* + CH₄", "notation": "A star marks what is bound to the surface. The atoms before a grafted atom count the surface's hydrogens that its ligands have taken, and it may be bonded to more. Me is methyl.", "surface": "amorphous InGaZnO₄ with 6.9 OH per nm², carrying the product of O–H* + ZnMe₂ → O–ZnMe* + CH₄. Its Zn atom is bonded to two O of the face's own", "molecules": ["ZnMe₂, dimethylzinc", "H₂O, water", "CH₄, methane"], "series": [{"series": "on several surfaces: first ZnMe₂ binds at X–H and loses Me as CH₄; and in this step H₂O replaces the grafted group's Me with OH, releasing CH₄", "what_changes": "the surface", "here": "amorphous InGaZnO₄ with 6.9 OH per nm²"}, {"series": "on amorphous InGaZnO₄ with 6.9 OH per nm²: first ZnL₂ binds at O–H and loses L as HL; and in this step H₂O replaces the grafted group's L with OH, releasing HL", "what_changes": "the ligand L", "here": "Me"}], "method": {"slab": "The slab was cut from a glass that the learned potential PET-MAD-S 1.6 quenched from the melt, and that r²SCAN+rVV10 relaxed to zero stress. Its lower part is held, and carries three split water molecules. That potential placed the water, and annealed the slab, and r²SCAN+rVV10 then chose among several forms. This is one patch of 1.2 nm² of one glass, whose sites differ from each other and from other patches'. For this record DFT relaxed all but the 49 held atoms of the slab's 109 (Ga₁₂In₁₂Zn₁₃CH₁₆O₅₅), in a periodic cell of 10.83 by 10.76 Å at 88° (1.16 nm²) that is 27.5 Å high. Any DFT that went into making the slab beforehand, as for its lattice constants, was done in our DFT code, another plane-wave PAW code.", "dft": "Plane-wave PAW DFT in VASP 6.6.1, with a cutoff of 500 eV, the Γ point alone, Gaussian smearing of 0.01 eV and a dipole correction. Each gas is one molecule in a box, at the same cutoff. The PAW datasets are VASP's C_GW_new, Ga_d, H_GW, In_d, O_GW_new and Zn_GW, whose projectors are applied in real space on slabs. Structures were converged on r²SCAN+rVV10's own forces, to 0.03 eV/Å unless a doubt says otherwise, by our optimiser, in which a learned potential only chooses the next point. Each energy is then a single point from a fresh start, with its total moment held at a whole number. Where a closed shell on a slab had orbitals that polarise easily, or a narrow gap, a start with opposed moments was tried too, and a triplet if that won, if the gap was narrow or, in r²SCAN+rVV10, if one atom had filled and empty levels close together. A molecule with a small gap was tried at other total moments. Other methods began from r²SCAN+rVV10's moments, and on a slab kept an open shell's total. The lowest state is given, and that search can miss a lower one. The values in HSE06-D3(BJ), rev-vdW-DF2 and RPBE are such single points on r²SCAN+rVV10's structures, and not those methods' own minima or saddles. RPBE has no dispersion term, so can put a state that dispersion binds, as it does a large adsorbed molecule, far too high. Short launches in RPBE start each run, seed its spins, and print the charges of r²SCAN+rVV10's orbitals, which they then hold still. Their energies and forces, of which VASP can warn, aren't used.", "search": "Paths were searched with the potential PET-MAD (PET-MAD-S 1.6, learned from r²SCAN without spin), with D3(BJ) added. From 1 choice of reacting atoms it relaxed 224 poses with the bonds half made, tried to climb from 32 of them to saddles, and drove the bonds from 20 other starts, and found 52 paths, repeats included. A second learned potential made 177 further searches for saddles and relaxed 200 poses of the adsorbed gas. The path that is given began as the second potential's proposal. 9 of the lowest paths were then tried in DFT. The record gives one that runs downhill from the gas if there is one, and otherwise the lowest, preferring those without side reactions. Each saddle has a negative curvature in DFT, and was followed down on both sides. A lower path, or another reaction altogether, may exist. Any barrier between the gas and the path's start wasn't searched for in DFT.", "zero_point_terms": "They are harmonic, from the vibrations of 10 atoms at and around the reacting bonds, with all the others held. Each is for r²SCAN+rVV10's own states, and needn't suit a method whose value is between others. DFT's are from central differences of 0.03 Å, which soften the turning of an X–H, so that a free H₂'s or HF's reads up to about 200i cm⁻¹. "}, "known_errors": ["This sort of step missed our check against measurements. Against 4 measured apparent activation energies, of silanes with silica's OH and of water with Al–CH₃, with zero-point terms added, r²SCAN+rVV10 was off by 0.27 eV on average (31% of their mean size), and too low in 2. On the same structures the error was 0.26 eV (30%) in HSE06-D3(BJ), 0.28 eV (33%) in rev-vdW-DF2, 0.48 eV (56%) in RPBE. Of 5 differences over 0.3 eV between those cases, r²SCAN+rVV10 had the right sign in 3, and was off by 0.45 eV (55%) on average. One reference was measured in supercritical CO₂, and one is our slope through two measured rates. No barrier of a metal precursor, or on a nitride, was checked. As a rough test of energies, one molecule's ligand exchanges in r²SCAN+rVV10 released this share of a whole cycle's measured heat, which includes the film's condensation: 72% for Al₂O₃. These checks, and any counts of repeated searches, are from calculations in our DFT code, another code. On our DFT code's structures for 81 cases, VASP's barriers and energies differed from that code's by a mean 0.016 eV in r²SCAN+rVV10 (1.4% of their mean size), by 0.009 eV or less in HSE06-D3(BJ) and RPBE (under 1%), and by 0.031 eV in rev-vdW-DF2 (3%). In the 38 quickest of 64 cases that were repeated whole, r²SCAN+rVV10's values differed by a median 0.013 eV (1%). But three of those searches ended with another path or site, and had values up to fourfold, or 1.5 eV, apart.", "In 97 random steps of this kind, searched with one potential, a second search with twice the tries found a path more than 0.1 eV lower, or one with no barrier, in 16, where barriers averaged 0.9 eV. Three slower ones hadn't ended, and neither search can find a mechanism that wasn't among its routes.", "In our DFT code, a finer k-mesh moved barriers and reaction energies by under 0.01 eV on average (under 1%), and by 0.17 eV at most.", "Energies are electronic ones, extrapolated to no smearing, with no zero-point, thermal or entropy terms and no spin–orbit coupling. They hold for this slab and coverage, and the slab's size wasn't varied for this case."], "doubts": ["Some of these results are doubtful; see the notes after them."], "reacting_bonds": {"site_and_mechanism": "at the grafted Zn, with the molecule's hydrogen going straight to the Me", "bonds_to_form": ["H111–C106", "Zn105–O110"], "bonds_to_break": ["O110–H111", "Zn105–C106"]}, "outcome": "One saddle was found on the path.", "values": [{"quantity": "barrier", "definition": "The energy of the saddle less that of the adsorbed complex. The path itself starts 0.10 eV above the latter, and no barrier between those two was calculated.", "eV": {"r²SCAN+rVV10": 1.36, "HSE06-D3(BJ)": 1.51, "rev-vdW-DF2": 1.43, "RPBE": 1.63}, "agreement": "The slab's 3 methods with dispersion span 0.15 eV, or 11% of r²SCAN+rVV10's value.", "zero_point_term_to_add_eV": {"r²SCAN+rVV10": -0.12}}, {"quantity": "saddle's energy from the gas", "definition": "The energy of the saddle less that of the reactants apart. It's negative where the saddle lies below the gas's level.", "eV": {"r²SCAN+rVV10": 0.31, "HSE06-D3(BJ)": 0.61, "rev-vdW-DF2": 0.57, "RPBE": 1.44}, "agreement": "The slab's 3 methods with dispersion agree on the sign, and span 0.30 eV, or 97% of r²SCAN+rVV10's value. RPBE, without dispersion, has the same sign as r²SCAN+rVV10.", "zero_point_term_to_add_eV": {"r²SCAN+rVV10": -0.01}}, {"quantity": "reverse barrier", "definition": "The energy of the saddle less that of the path's end.", "eV": {"r²SCAN+rVV10": 1.02, "HSE06-D3(BJ)": 0.97, "rev-vdW-DF2": 0.92, "RPBE": 0.87}, "agreement": "The slab's 3 methods with dispersion span 0.10 eV, or 10% of r²SCAN+rVV10's value.", "zero_point_term_to_add_eV": {"r²SCAN+rVV10": -0.11}}, {"quantity": "adsorption energy", "definition": "The energy of the adsorbed complex less that of the reactants apart. It's negative where the gas binds, before it reacts. Only places near the reacting sites were searched.", "eV": {"r²SCAN+rVV10": -1.05, "HSE06-D3(BJ)": -0.89, "rev-vdW-DF2": -0.86, "RPBE": -0.19}, "agreement": "The slab's 3 methods with dispersion agree on the sign, and span 0.19 eV, or 18% of r²SCAN+rVV10's value. RPBE, without dispersion, has the same sign as r²SCAN+rVV10.", "zero_point_term_to_add_eV": {"r²SCAN+rVV10": 0.11}}, {"quantity": "reaction energy", "definition": "The energy of the products apart less that of the reactants apart. It's negative where the step releases energy. The surface after was relaxed from this path's end, and may not be in its lowest form.", "eV": {"r²SCAN+rVV10": -0.38, "HSE06-D3(BJ)": -0.08, "rev-vdW-DF2": -0.14, "RPBE": 0.52}, "agreement": "The slab's 3 methods with dispersion agree on the sign, and span 0.30 eV, or 79% of r²SCAN+rVV10's value. RPBE, without dispersion, has the opposite sign to r²SCAN+rVV10.", "zero_point_term_to_add_eV": {"r²SCAN+rVV10": 0.08}}, {"quantity": "reaction energy to the lowest product found", "definition": "The same equation's energy, to the lowest product of a separate search over sites and conformers, which a learned potential proposed and DFT relaxed. No path to that product was calculated. This case's series take this value. Its route or site, before it relaxed: with the Zn set on two O of the face's, in a search over the places beside its anchor. In it O69 is bonded to Ga84, Ga81 and Zn73; Zn105 is bonded to O82, O110, O79 and O74; O110 is bonded to H112, Zn105 and Zn62.", "eV": {"r²SCAN+rVV10": -0.86, "HSE06-D3(BJ)": -0.89, "rev-vdW-DF2": -0.71, "RPBE": -0.62}, "agreement": "The slab's 3 methods with dispersion agree on the sign, and span 0.18 eV, or 21% of r²SCAN+rVV10's value. RPBE, without dispersion, has the same sign as r²SCAN+rVV10."}, {"quantity": "reaction energy before anything leaves", "definition": "The energy of the path's end less that of the reactants apart.", "eV": {"r²SCAN+rVV10": -0.72, "HSE06-D3(BJ)": -0.36, "rev-vdW-DF2": -0.35, "RPBE": 0.56}, "agreement": "The slab's 3 methods with dispersion agree on the sign, and span 0.37 eV, or 51% of r²SCAN+rVV10's value. RPBE, without dispersion, has the opposite sign to r²SCAN+rVV10.", "zero_point_term_to_add_eV": {"r²SCAN+rVV10": 0.1}}, {"quantity": "desorption energy of what leaves", "definition": "The energy of the products apart less that of the path's end. It includes the surface's relaxation afterwards, and no barrier to it was searched for.", "eV": {"r²SCAN+rVV10": 0.33, "HSE06-D3(BJ)": 0.28, "rev-vdW-DF2": 0.2, "RPBE": -0.04}, "agreement": "The slab's 3 methods with dispersion agree on the sign, and span 0.13 eV, or 39% of r²SCAN+rVV10's value. RPBE, without dispersion, has the opposite sign to r²SCAN+rVV10.", "zero_point_term_to_add_eV": {"r²SCAN+rVV10": -0.03}}], "rate_constants": {"about": "log₁₀ of rates in s⁻¹ over one saddle at one site, by harmonic transition-state theory. Each takes its method's energies, and r²SCAN+rVV10's quantum vibrations of the atoms that the zero-point terms cover, with those under 50 cm⁻¹ raised to that. The spread is that of the methods with dispersion. It isn't the whole error, since tunnelling, other paths, anharmonic motion and the other atoms' entropy are left out. None is given where a barrier is too low for the theory, or from a molecule that the method binds by under 3kT. They haven't been checked against measurements, and aren't rates of growth or etching.", "tables": [{"of": "From the gas over the saddle. It's for a free site and an ideal gas at 1 Torr, and holds while adsorbed molecules mostly desorb again. None is given where they would mostly fill the site.", "rates": [{"celsius": 100, "log10_per_second": {"r²SCAN+rVV10": null, "HSE06-D3(BJ)": null, "rev-vdW-DF2": -5.9, "RPBE": -17.7}}, {"celsius": 200, "log10_per_second": {"r²SCAN+rVV10": -1.6, "HSE06-D3(BJ)": -4.9, "rev-vdW-DF2": -4.5, "RPBE": -13.7}, "spread_in_decades": 3.3}, {"celsius": 300, "log10_per_second": {"r²SCAN+rVV10": -1.1, "HSE06-D3(BJ)": -3.9, "rev-vdW-DF2": -3.5, "RPBE": -11.1}, "spread_in_decades": 2.8}, {"celsius": 400, "log10_per_second": {"r²SCAN+rVV10": -0.8, "HSE06-D3(BJ)": -3.1, "rev-vdW-DF2": -2.8, "RPBE": -9.3}, "spread_in_decades": 2.3}]}, {"of": "From the adsorbed complex over the saddle. The molecule can desorb instead, so this doesn't rank gases by how readily they react.", "rates": [{"celsius": 100, "log10_per_second": {"r²SCAN+rVV10": -4.5, "HSE06-D3(BJ)": -6.6, "rev-vdW-DF2": -5.5, "RPBE": null}, "spread_in_decades": 2.1}, {"celsius": 200, "log10_per_second": {"r²SCAN+rVV10": -1.0, "HSE06-D3(BJ)": -2.6, "rev-vdW-DF2": -1.8, "RPBE": null}, "spread_in_decades": 1.6}, {"celsius": 300, "log10_per_second": {"r²SCAN+rVV10": 1.3, "HSE06-D3(BJ)": 0.0, "rev-vdW-DF2": 0.7, "RPBE": null}, "spread_in_decades": 1.3}, {"celsius": 400, "log10_per_second": {"r²SCAN+rVV10": 2.9, "HSE06-D3(BJ)": 1.8, "rev-vdW-DF2": 2.4, "RPBE": null}, "spread_in_decades": 1.1}]}, {"of": "Backwards from the path's end over the saddle. The molecule can desorb instead, so this doesn't rank gases by how readily they react.", "rates": [{"celsius": 100, "log10_per_second": {"r²SCAN+rVV10": -0.8, "HSE06-D3(BJ)": -0.1, "rev-vdW-DF2": 0.7, "RPBE": null}, "spread_in_decades": 1.5}, {"celsius": 200, "log10_per_second": {"r²SCAN+rVV10": 1.8, "HSE06-D3(BJ)": 2.4, "rev-vdW-DF2": 2.9, "RPBE": null}, "spread_in_decades": 1.1}, {"celsius": 300, "log10_per_second": {"r²SCAN+rVV10": 3.5, "HSE06-D3(BJ)": 3.9, "rev-vdW-DF2": 4.4, "RPBE": null}, "spread_in_decades": 0.9}, {"celsius": 400, "log10_per_second": {"r²SCAN+rVV10": 4.7, "HSE06-D3(BJ)": 5.0, "rev-vdW-DF2": 5.4, "RPBE": null}, "spread_in_decades": 0.7}]}]}, "notes": ["HSE06-D3(BJ)'s exact exchange is on VASP's coarser grid (PRECFOCK = Fast). "], "states": {"about": "All of these are r²SCAN+rVV10's, unless a key names another method. An atom's number is its place in the cell, and a bonded neighbour is any atom within about 1.3 times the sum of the covalent radii, which at a saddle can be a mere contact. Energies count from the surface before the step, with any arriving gas far away. An imaginary wavenumber is from DFT's curvature along a direction that the optimiser's model gave, so its size is roughly a lower limit. Stiff vibrations are the harmonic ones above 1300 cm⁻¹, of the atoms around the reacting bonds alone. A slab's gap and edges are those of the whole thin slab at its k-points, surface states and underside included, so they aren't the material's own. Where a molecule has no bound empty level, its LUMO is a state of its box. The dipole is the whole cell's, and is positive where its positive end is on top. Bader's charges are from VASP's smooth valence density, in basins that critic2 found, and in tests lay up to 0.23 e from those of our DFT code (about 6% of Si's, and 10% of H's). ", "in_order": [{"state": "the surface before the step", "is": "a minimum", "lengths_Å": {"Zn105–C106": 1.92}, "stiff_vibrations_per_cm": [1445, 1447, 3024, 3106, 3116], "bonded_neighbours_Å": {"Zn105": "O82 1.89, O69 2.09, C106 1.92", "C106": "H107 1.09, H108 1.09, H109 1.09, Zn105 1.92"}, "bader_charges_e": {"Zn105": 1.01, "C106": -0.36}, "gap_eV": {"r²SCAN+rVV10": 1.84, "HSE06-D3(BJ)": 2.97}, "band_edges_from_the_vacuum_eV": {"r²SCAN+rVV10": {"highest_filled": -6.03, "lowest_empty": -4.2}, "HSE06-D3(BJ)": {"highest_filled": -6.87, "lowest_empty": -3.91}}, "dipole_e_Å": -0.47}, {"state": "the arriving gas", "is": "a molecule of H₂O", "lengths_Å": {"O110–H111": 0.96}, "stiff_vibrations_per_cm": [1629, 3778, 3882], "bonded_neighbours_Å": {"O110": "H111 0.96, H112 0.96", "H111": "O110 0.96"}, "bader_charges_e": {"O110": -1.25, "H111": 0.62}, "homo_lumo_gap_eV": {"r²SCAN+rVV10": 7.19, "HSE06-D3(BJ)": 7.95}}, {"state": "the adsorbed complex", "is": "a minimum off the path, the lowest that was found with the gas whole, which may lie at another site", "energy_eV": -1.05, "lengths_Å": {"O110–H111": 1.0, "O110–Ga65": 2.21, "H111–O66": 1.63}, "stiff_vibrations_per_cm": [1443, 1448, 1616, 3016, 3025, 3107, 3117, 3704], "bonded_neighbours_Å": {"Ga65": "O53 1.86, O76 1.90, O54 1.91, O77 1.94, O110 2.21", "O66": "H101 0.98, Ga81 1.81", "O110": "H112 0.97, H111 1.00, Ga65 2.21", "H111": "O110 1.00"}, "bader_charges_e": {"Ga65": 1.95, "O66": -1.28, "O110": -1.34, "H111": 0.68, "sum over the atoms from the gas": 0.0}, "gap_eV": {"r²SCAN+rVV10": 1.81, "HSE06-D3(BJ)": 2.95}, "dipole_e_Å": -0.38, "other_bonds_since_the_reactants": "Ga65–O110 formed"}, {"state": "the path's start", "is": "a minimum", "energy_eV": -0.95, "lengths_Å": {"H111–C106": 4.53, "Zn105–O110": 4.0, "O110–H111": 0.97, "Zn105–C106": 1.92}, "other_bonds_since_the_reactants": "Ga70–O110 formed"}, {"state": "the saddle", "is": "a saddle", "energy_eV": 0.31, "lengths_Å": {"H111–C106": 1.34, "Zn105–O110": 2.57, "O110–H111": 1.34, "Zn105–C106": 2.08}, "angles_deg": {"O110–H111–C106": 174, "Zn105–C106–H111": 61, "H111–O110–Zn105": 44, "C106–Zn105–O110": 69}, "imaginary_wavenumber_per_cm": 1095, "stiff_vibrations_per_cm": [1454, 1492, 1579, 2947, 3078, 3146, 3616], "bonded_neighbours_Å": {"Zn105": "H111 1.86, O82 1.88, O69 1.89, C106 2.08", "C106": "H107 1.09, H109 1.09, H108 1.11, H111 1.34, Zn105 2.08", "O110": "H112 0.97, Ga70 2.01", "H111": "C106 1.34, Zn105 1.86"}, "bader_charges_e": {"Zn105": 1.21, "C106": -0.45, "O110": -1.29, "H111": 0.4}, "gap_eV": {"r²SCAN+rVV10": 1.87, "HSE06-D3(BJ)": 2.99}, "dipole_e_Å": 0.22, "other_bonds_since_the_reactants": "Ga70–O110 formed, and O69–Ga84 parted"}, {"state": "the path's end", "is": "a minimum", "energy_eV": -0.72, "lengths_Å": {"H111–C106": 1.1, "Zn105–O110": 1.9, "O110–H111": 2.83, "Zn105–C106": 2.5}, "bonded_neighbours_Å": {"Zn105": "O82 1.88, O110 1.90, O69 2.05", "C106": "H107 1.09, H109 1.09, H108 1.10, H111 1.10", "O110": "H112 0.97, Zn105 1.90, Ga70 2.06", "H111": "C106 1.10"}, "bader_charges_e": {"Zn105": 1.27, "C106": -0.02, "O110": -1.29, "H111": 0.02}, "gap_eV": {"r²SCAN+rVV10": 1.87, "HSE06-D3(BJ)": 2.99}, "dipole_e_Å": 0.39, "other_bonds_since_the_reactants": "Ga70–O110 formed"}, {"state": "the surface after the step", "is": "a minimum", "lengths_Å": {"Zn105–O110": 1.88}, "stiff_vibrations_per_cm": [3589], "bonded_neighbours_Å": {"Zn105": "O82 1.87, O110 1.88, O69 2.02", "O110": "H112 0.97, Zn105 1.88, Ga70 2.09"}, "bader_charges_e": {"Zn105": 1.25, "O110": -1.28}, "gap_eV": {"r²SCAN+rVV10": 1.83, "HSE06-D3(BJ)": 2.96}, "band_edges_from_the_vacuum_eV": {"r²SCAN+rVV10": {"highest_filled": -5.3, "lowest_empty": -3.47}, "HSE06-D3(BJ)": {"highest_filled": -6.04, "lowest_empty": -3.09}}, "dipole_e_Å": 0.06, "other_bonds_since_the_reactants": "Ga70–O110 formed"}, {"state": "the leaving gas", "is": "a molecule of CH₄", "lengths_Å": {"H111–C106": 1.09}, "bonded_neighbours_Å": {"C106": "H109 1.09, H108 1.09, H111 1.09, H107 1.09", "H111": "C106 1.09"}, "bader_charges_e": {"C106": 0.05, "H111": -0.05}, "homo_lumo_gap_eV": {"r²SCAN+rVV10": 9.67, "HSE06-D3(BJ)": 10.15}}]}, "structures": {"about": "Positions in Å of the reacting groups and the atoms that hold them, with the vacuum along +z. The slab is periodic in its plane, so two bonded atoms may be printed a cell apart. The minima and saddles are r²SCAN+rVV10's.", "the path's start": "O69 -0.46 6.69 17.04; Ga70 -2.40 3.36 15.18; O82 0.69 4.28 17.13; Zn105 0.42 5.55 18.51; C106 0.64 6.00 20.36; H107 0.80 5.11 20.97; H108 1.50 6.66 20.49; H109 -0.24 6.53 20.73; O110 -2.59 3.21 17.29; H111 -1.67 3.26 17.59; H112 -3.05 4.02 17.65", "the saddle": "O69 -0.99 6.72 17.25; Ga70 -2.40 3.36 15.27; O82 0.74 4.38 16.99; Zn105 -0.65 5.05 18.08; C106 -1.49 3.95 19.64; H107 -1.21 2.91 19.82; H108 -0.72 4.55 20.17; H109 -2.42 4.19 20.15; O110 -2.63 3.65 17.24; H111 -2.00 3.82 18.40; H112 -3.48 4.11 17.36", "the path's end": "O69 -0.84 6.53 16.98; Ga70 -2.40 3.32 15.25; O82 0.71 4.28 17.09; Zn105 -0.98 4.67 17.81; C106 -1.02 5.14 20.26; H107 -0.06 4.90 20.70; H108 -0.89 5.95 19.53; H109 -1.72 5.50 21.01; O110 -2.52 3.67 17.28; H111 -1.46 4.22 19.85; H112 -3.34 4.16 17.44"}, "notes_on_the_results": {"doubts": ["Another proposed path, which might be lower, came to nothing in DFT. It reacted in another way first.", "In the adsorbed complex, from which the barrier counts, the gas is bonded to Ga65 and not to the reacting site. By the saddle that hold has given way to Ga70–O110, and the value includes that change."]}, "run_times": ["search for the lowest product with the learned potential PET-MAD and D3(BJ), 2 runs (112 to 114 atoms): 304 to 822 s each on 16 vCPUs (AMD EPYC).", "first guesses at the step's saddles with the learned potential PET-MAD and D3(BJ), 2 runs (112 to 114 atoms): 395 to 444 s each on 16 vCPUs (AMD EPYC).", "relaxations with a learned potential, and not DFT, 3 runs (107 to 112 atoms): 35 to 41 s each on one shared H100.", "checks of the proposed structures with the learned potential PET-MAD and D3(BJ), 3 runs (112 to 114 atoms): 59 to 246 s each on 8 vCPUs (AMD EPYC, Intel Xeon).", "r²SCAN+rVV10 relaxation in VASP, with the learned potential PET-MAD choosing the steps, 18 runs (105 to 112 atoms): 756 to 6,958 s each on 32 vCPUs (AMD EPYC, Intel Xeon).", "r²SCAN+rVV10 single point in VASP, after a rough start in RPBE, 21 runs (105 to 112 atoms): 572 to 2,113 s each on 32 vCPUs (AMD EPYC, Intel Xeon).", "r²SCAN+rVV10 relaxation of a molecule in VASP, with the learned potential PET-MAD choosing the steps, 4 runs (3 to 9 atoms): 92 to 521 s each on 8 vCPUs (AMD EPYC, Intel Xeon).", "r²SCAN+rVV10 single point of a molecule in VASP, after a rough start in RPBE, 4 runs (3 to 9 atoms): 86 to 213 s each on 8 vCPUs (AMD EPYC, Intel Xeon).", "relaxations with the learned potential PET-MAD and D3(BJ), 2 runs (107 to 109 atoms): 147 to 148 s each on 16 vCPUs (AMD EPYC).", "search for the step's paths with the learned potential PET-MAD and D3(BJ) (112 atoms): 3,654 s on 16 vCPUs (AMD EPYC).", "searches for saddles and their ends with a learned potential, and not DFT, 3 runs (112 atoms): 18 to 191 s each on one shared H100.", "turning groups about their bonds, with no energies: 3 s on 4 vCPUs (AMD EPYC).", "r²SCAN+rVV10 search for saddles and their ends in VASP, with the learned potential PET-MAD choosing the steps (112 atoms): 29,912 s on 32 vCPUs (AMD EPYC).", "rev-vdW-DF2 single point in VASP, after a rough start in RPBE, 6 runs (107 to 112 atoms): 497 to 730 s each on 16 vCPUs (AMD EPYC, Intel Xeon).", "RPBE single point in VASP, after a rough start in RPBE, 6 runs (107 to 112 atoms): 297 to 587 s each on 16 vCPUs (AMD EPYC, Intel Xeon).", "HSE06-D3(BJ) single point in VASP, after a rough start in RPBE, 6 runs (107 to 112 atoms): 870 to 1,576 s each on 32 vCPUs (AMD EPYC, Intel Xeon).", "rev-vdW-DF2 single point of a molecule in VASP, after a rough start in RPBE, 2 runs (3 to 5 atoms): 31 to 33 s each on 8 vCPUs (AMD EPYC).", "RPBE single point of a molecule in VASP, after a rough start in RPBE, 2 runs (3 to 5 atoms): 17 to 20 s each on 8 vCPUs (AMD EPYC).", "HSE06-D3(BJ) single point of a molecule in VASP, after a rough start in RPBE, 2 runs (3 to 5 atoms): 25 to 29 s each on 8 vCPUs (AMD EPYC).", "r²SCAN+rVV10 force constants by finite differences in VASP, 5 runs (107 to 112 atoms): 5,373 to 10,680 s each on 32 vCPUs (AMD EPYC, Intel Xeon).", "r²SCAN+rVV10 force constants by finite differences in VASP, 2 runs (3 to 5 atoms): 363 to 693 s each on 8 vCPUs (AMD EPYC)."]}